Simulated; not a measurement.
{"formula": "CaPtAl11", "space_group": "C2/m", "property": "plasma frequency and Fermi velocity", "method": {"name": "r²SCAN", "program": "The DFT code and BoltzTraP2 26.3.1", "known_error": "In our tests on 28 metals, its plasma frequencies missed the measured ones by 13% in the median and were mostly too high, most of all in the magnets Fe and FeSn, at 1.7 and 2.6 times the measured."}, "notes": ["BoltzTraP2 interpolated the bands from 5863 irreducible k-points. The sums over the Fermi surface are at 300 K, without spin–orbit coupling. The plasma frequency is Drude's, unscreened. All electrons are taken to have one mean free path λ, which isn't calculated. Correlations that make electrons heavier are left out."], "values": {"plasma_frequency_eV": 6.11, "rms_fermi_velocity_1e5_m_per_s": 8.25, "resistivity_times_mean_free_path_1e-16_ohm_m2": 11.7, "lowest_plasma_frequency_eV": 5.03, "highest_plasma_frequency_eV": 7.23, "resistivity_times_mean_free_path_along_best_axis_1e-16_ohm_m2": 8.63, "resistivity_times_mean_free_path_along_worst_axis_1e-16_ohm_m2": 16.0}, "structure": {"cell": {"a": 5.202, "b": 12.762, "c": 7.155, "beta": 110.27}, "sites": [["Ca", "2a", 0, 0, 0], ["Pt", "2d", 0, 0.5, 0.5], ["Al", "2c", 0, 0, 0.5], ["Al", "4e", 0.25, 0.25, 0], ["Al", "8j", 0.1095, 0.3905, 0.2253], ["Al", "8j", 0.1727, 0.1767, 0.3555]], "relaxed_in": "r²SCAN", "starting_structure": "a calculated one from the Alexandria database"}, "ground_state": {"method": "r²SCAN", "program": "dft", "energy_above_hull_meV_per_atom": 88, "magnetic_order": "none"}, "notes_on_the_results": {"notes": ["The plasma frequency is 7.23 eV at 10° from the normal to the ab plane, 5.85 at 10° from a and 5.03 along b, with a root mean square of 6.11. On their own k-mesh, these sums have 0.36 states per eV and atom at the Fermi level.", "The resistivity times λ is 8.63 × 10⁻¹⁶ Ω m² at 11° from the normal to the ab plane, 12.9 at 11° from a and 16.0 along b, with a harmonic mean of 11.7."]}, "run_times": {"this_property": ["r²SCAN single point with band energies, 13 runs (13 atoms, 240 k-points): from 10 s (bands at 114 k-points) to 26 s (bands at 1,466 k-points) on 16 vCPUs (AMD EPYC), summing to 3.5 min.", "BoltzTraP2, band interpolation and Boltzmann transport, 4 runs (13 atoms): from 7 s (8 bands, 296 irreducible k-points) to 22 s (8 bands, 2,051 irreducible k-points) on 4 vCPUs (AMD EPYC), summing to 50 s.", "BoltzTraP2, band interpolation and Boltzmann transport (13 atoms, 8 bands, 5,863 irreducible k-points): 78 s on 32 vCPUs (AMD EPYC).", "Together these used 1.7 vCPU-hours."]}}